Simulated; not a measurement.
{"formula": "Dy3Ni6Ga2", "space_group": "Im-3m", "property": "plasma frequency and Fermi velocity", "method": {"name": "r²SCAN", "program": "Our DFT code and BoltzTraP2 26.3.1", "known_error": "In our tests on 28 metals, its plasma frequencies missed the measured ones by 13% in the median and were mostly too high, most of all in the magnets Fe and FeSn, at 1.7 and 2.6 times the measured."}, "notes": ["BoltzTraP2 interpolated the bands from 413 irreducible k-points. The sums over the Fermi surface are at 300 K, without spin–orbit coupling. The plasma frequency is Drude's, unscreened. All electrons are taken to have one mean free path λ, which isn't calculated. Correlations that make electrons heavier are left out.", "The remaining notes are on the crystal's structure and ground state.", "Dy is calculated as trivalent, with its 4f electrons held in the core, so their moment and levels are left out. Its PAW file is pslibrary's, regenerated with an added f projector that was set by agreement with VASP."], "values": {"plasma_frequency_eV": 2.16, "rms_fermi_velocity_1e5_m_per_s": 2.02, "resistivity_times_mean_free_path_1e-16_ohm_m2": 24.2}, "structure": {"cell": {"a": 8.816}, "sites": [["Dy", "12e", 0.2928, 0, 0], ["Ni", "24h", 0, 0.3359, 0.3359], ["Ga", "8c", 0.25, 0.25, 0.25]], "relaxed_in": "r²SCAN", "starting_structure": "a calculated one from the Materials Project"}, "ground_state": {"method": "r²SCAN", "program": "our DFT code", "energy_above_hull_meV_per_atom": 0, "magnetic_order_without_4f_moments": "none"}, "notes_on_the_results": {"notes": ["On their own k-mesh, these sums have 0.68 states per eV and atom at the Fermi level."]}, "run_times": {"this_property": ["Our DFT code, r²SCAN single point with band energies (22 atoms, 5×5×5 k-mesh, bands at 16 k-points): 28 s on 4 vCPUs (AMD EPYC).", "Our DFT code, r²SCAN single point with band energies, 8 runs (22 atoms, 5×5×5 k-mesh): from 14 s (bands at 35 k-points) to 61 s (bands at 320 k-points) on 16 vCPUs (AMD EPYC), summing to 5.8 min.", "BoltzTraP2, band interpolation and Boltzmann transport, 5 runs (22 atoms, 11 bands): from 5 s (16 irreducible k-points) to 11 s (413 irreducible k-points) on 4 vCPUs (AMD EPYC), summing to 34 s.", "Together these used 97 vCPU-minutes."]}}